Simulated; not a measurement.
{"formula": "YSnGe2", "space_group": "P4/mmm", "property": "Mössbauer parameters", "of": {"nucleus": "119Sn"}, "method": {"name": "r²SCAN", "program": "dft", "known_error": "In our tests its isomer shifts missed 27 measured ones by 0.12 mm/s on average, and its splittings were typically a quarter off, and too large for tin(II)."}, "notes": ["The parameters are for atoms at rest. Velocities are for the γ ray of 23.87 keV. The splitting has the sign of eQVzz, for the excited level's tabulated quadrupole moment Q of −132 mb (Stone, IAEA, INDC(NDS)-0833, 2021).", "The isomer shift is against CaSnO₃ or SnO₂, from the density at the nucleus by a straight line that is fitted to the measured shifts of 27 sites. How well it ranks similar crystals hasn't been tested.", "Spin–orbit coupling is left out, which can move the gradients at and beside Sn. In our tests it moved some heavy elements' by next to nothing, and Bi's in Bi₂Se₃ by over half.", "The remaining notes are on the crystal's structure and ground state.", "r²SCAN puts grey tin, the reference for Sn, about 0.1 eV per atom too far below white tin, the metal (against the real difference in Mehl et al., arXiv:2010.07168). So a metal's formation energy can be about 0.1 eV too high for each Sn atom, as our fit to measured intermetallics also finds, with a wide scatter. That changes its energy above the hull only where elemental Sn is a competing phase."], "structure": {"cell": {"a": 4.616, "c": 4.103}, "sites": [["Y", "1a", 0, 0, 0], ["Sn", "1c", 0.5, 0.5, 0], ["Ge", "2e", 0, 0.5, 0.5]], "relaxed_in": "r²SCAN", "starting_structure": "a calculated one from the Alexandria database"}, "values": {"sites": {"Sn": {"isomer_shift_mm_per_s": 2.28, "quadrupole_splitting_mm_per_s": -0.88, "Vzz_1e21_V_per_m2": 10.6, "asymmetry": 0, "Vzz_axis": "along c"}}}, "ground_state": {"method": "r²SCAN", "program": "dft", "energy_above_hull_meV_per_atom": 166, "magnetic_order": "none"}, "notes_on_the_results": {"notes": ["By Löwdin's projections, Sn's valence shell holds 1.43 s and 2.47 p electrons, of which the p orbital along the axis of Vzz holds 0.74 electrons, and the two across it 0.87 each on average. These counts move charge from anions to cations, so they compare only between sites with like neighbours, and to about 0.03 electron. In our tests an imbalance of under 0.2 electron followed the gradient poorly. In a few test crystals an s electron was worth about +3.6 mm/s of shift, and a p electron −0.4."]}, "run_times": {"this_property": ["r²SCAN single point with electric field gradients (4 atoms, 10,982 k-points): 20 s on 16 vCPUs (Intel Xeon).", "r²SCAN single point with electric field gradients (4 atoms, 4,394 k-points): 31 s on 4 vCPUs (Intel Xeon).", "r²SCAN single point (4 atoms, 2,420 k-points): 44 s on 4 vCPUs (Intel Xeon).", "Together these used 10 vCPU-minutes."]}}